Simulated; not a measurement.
{"formula": "Zr2TaRu5B2", "space_group": "P4/mbm", "property": "Mössbauer parameters", "of": {"nucleus": "99Ru"}, "method": {"name": "r²SCAN", "program": "dft", "known_error": "In our tests its isomer shifts missed 11 measured ones by 0.06 mm/s on average, of a range of 1.9."}, "notes": ["The parameters are for atoms at rest. Velocities are for the γ ray of 89.4 keV. The coupling is eQVzz, for the excited level's tabulated quadrupole moment Q of +231 mb (Stone, IAEA, INDC(NDS)-0833, 2021). A site's number counts its element's sites in the structure's order.", "The isomer shift is against Ru metal, from the density at the nucleus by a straight line that is fitted to the measured shifts of 11 sites. Four of those are complex ions, which we calculated in salts of our own choice. We haven't compared this nucleus's calculated couplings with measured ones.", "Spin–orbit coupling is left out, which can move the gradients at and beside Ta. In our tests it moved some heavy elements' by next to nothing, and Bi's in Bi₂Se₃ by over half.", "Where the asymmetry is near 1, the signs and Vzz's axis say little."], "structure": {"cell": {"a": 9.447, "c": 3.093}, "sites": [["Zr", "4g", 0.1756, 0.6756, 0], ["Ta", "2a", 0, 0, 0], ["Ru", "2c", 0, 0.5, 0.5], ["Ru", "8j", 0.0706, 0.218, 0.5], ["B", "4g", 0.379, 0.879, 0]], "relaxed_in": "r²SCAN", "starting_structure": "a calculated one from the Alexandria database"}, "values": {"sites": {"Ru1": {"isomer_shift_mm_per_s": -0.13, "quadrupole_coupling_mm_per_s": -0.63, "Vzz_1e21_V_per_m2": -8.11, "asymmetry": 0.81, "Vzz_axis": "at right angles to c"}, "Ru2": {"isomer_shift_mm_per_s": -0.14, "quadrupole_coupling_mm_per_s": -0.21, "Vzz_1e21_V_per_m2": -2.72, "asymmetry": 0.83, "Vzz_axis": "at right angles to c"}}, "mean_isomer_shift_mm_per_s": -0.14}, "ground_state": {"method": "r²SCAN", "program": "dft", "energy_above_hull_meV_per_atom": 0, "magnetic_order": "none"}, "notes_on_the_results": {"notes": ["By Löwdin's projections, Ru1's d orbitals hold 7.26 electrons, and dxy + dx²−y² − (dxz + dyz)/2 − dz² is +0.13, with z along the axis of Vzz; Ru2's d orbitals hold 7.31 electrons, and dxy + dx²−y² − (dxz + dyz)/2 − dz² is +0.03, with z along the axis of Vzz. These counts move charge from anions to cations, so they compare only between sites with like neighbours, and to about 0.03 electron. A positive imbalance makes Vzz more positive, but uneven p orbitals, which aren't counted, often outweigh it."]}, "run_times": {"this_property": ["r²SCAN single point with electric field gradients, 2 runs (20 atoms): 13 s (324 k-points) and 17 s (650 k-points) on 16 vCPUs (AMD EPYC).", "r²SCAN single point (20 atoms, 324 k-points): 17 s on 16 vCPUs (AMD EPYC).", "Together these used 13 vCPU-minutes."]}}